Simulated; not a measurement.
{"formula": "Zn3GaB6PO12", "space_group": "R3m", "property": "band gap under pressure", "method": {"name": "r²SCAN, from cells of slightly less and more volume with the shape and atoms relaxed, at 0 K", "program": "dft", "known_error": "In our tests of r²SCAN on nine mostly stiff crystals without moments, the gap's dE/d ln V was on average 1.0 eV from the measured one and its dE/dP 7 meV per GPa, though a soft crystal's error per GPa can be many times that."}, "notes": ["The remaining notes are on the crystal's structure and ground state.", "The gap in r²SCAN is typically 20 to 30% too narrow, by our tests."], "values": {"gap_slope_with_pressure_meV_per_GPa": 39.7, "gap_slope_with_log_volume_eV": -7.87, "least_direct_gap_slope_with_log_volume_eV": -7.87, "hydrostatic_bulk_modulus_GPa": 198}, "structure": {"cell": {"a": 10.799, "c": 6.58}, "sites": [["Zn", "9b", 0.1115, 0.8885, 0], ["Ga", "3a", 0, 0, 0.4594], ["B", "18c", 0.0835, 0.4147, 0.2781], ["P", "3a", 0, 0, 0.1196], ["O", "9b", 0.0917, 0.9083, 0.5885], ["O", "9b", 0.1906, 0.8094, 0.1999], ["O", "18c", 0.0501, 0.3821, 0.494]], "relaxed_in": "r²SCAN", "starting_structure": "a calculated one from the Materials Project"}, "ground_state": {"method": "r²SCAN", "program": "dft", "energy_above_hull_meV_per_atom": 0, "band_gap_eV": 4.8, "magnetic_order": "none"}, "notes_on_the_results": {"notes": ["With 2% less and more volume (steps of 0.02 in ln V), and the shape and atoms relaxed, the pressure changes by +4.12 and −3.80 GPa, which is a bulk modulus of 198 GPa. Each 1% of volume changes a by 0.34% and c by 0.32%.", "The r²SCAN gap changes by +158 meV when squeezed and by −157 meV when stretched, so dE/d ln V is −7.87 eV and dE/dP is 39.7 meV per GPa.", "The gap stays direct, so the least direct gap has nearly the same slope."]}, "run_times": {"this_property": ["r²SCAN relaxation in a fixed cell, 5 runs (23 atoms, 6×6×6 k-mesh): from 11 s (1 step) to 34 s (5 steps) on 16 vCPUs (AMD EPYC), summing to 1.7 min.", "r²SCAN single point with band energies (23 atoms, 54 k-points, bands at 37 k-points): 29 s on 4 vCPUs (AMD EPYC).", "r²SCAN single point with band energies, 2 runs (23 atoms, 54 k-points, bands at 37 k-points): 8 to 10 s each on 16 vCPUs (AMD EPYC).", "Together these used 34 vCPU-minutes."]}}